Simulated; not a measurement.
{"material": "amorphous Si₇₇Y₂₃ oxynitride with 47% N", "nominal_atomic_percent": {"N": 28.4, "O": 32.02, "Si": 30.48, "Y": 9.1}, "how_its_cells_were_made": "The learned potential PET-MAD-S 1.6 cooled 6 melts of about 98 atoms (starting temperature 3800 to 4400 K) at 83 to 96 K/ps, with its pressure corrected to DFT's, to 45% of their starting temperature, and then to 300 K in a few ps. VASP, in r²SCAN+rVV10 without spin, then relaxed each glass's atoms and volume at 0 K. Springs kept the hot anions from pairing. So fast a quench leaves more disorder than a real glass has, and the composition may really crystallise or unmix.", "cell": "Number 4 of 6. One cell's values scatter about the glass's.", "atoms_in_the_cell": {"N": 27, "O": 31, "Si": 29, "Y": 9}, "structure": {"method": "A learned potential's quench, last relaxed in r²SCAN+rVV10 by our DFT code.", "cubic_cell_side_angstrom": 10.536, "positions_angstrom": {"N": [[4.46, 7.06, 3.0], [9.44, 0.22, 2.45], [7.67, 7.7, 5.73], [10.21, 1.53, 7.08], [6.74, 1.48, 3.76], [6.49, 9.82, 9.3], [6.8, 0.44, 1.39], [8.4, 0.96, 8.96], [4.15, 4.54, 7.37], [0.79, 8.88, 1.68], [3.94, 4.48, 0.95], [5.46, 8.61, 0.8], [0.9, 4.15, 6.76], [10.27, 6.81, 6.2], [1.69, 8.18, 4.27], [1.77, 4.6, 9.72], [7.69, 6.11, 7.61], [9.52, 8.16, 3.6], [0.22, 2.38, 9.71], [7.18, 9.57, 3.81], [10.41, 9.55, 6.03], [5.97, 3.87, 9.51], [8.54, 8.78, 0.68], [7.64, 0.07, 6.45], [8.75, 8.6, 8.27], [4.2, 1.82, 2.35], [2.45, 1.63, 6.7]], "O": [[4.69, 3.29, 5.12], [0.27, 5.11, 1.85], [3.22, 5.84, 5.29], [5.66, 4.66, 3.22], [7.15, 6.93, 3.18], [9.25, 1.19, 4.66], [0.36, 8.24, 9.7], [6.35, 2.97, 1.28], [8.87, 3.64, 8.56], [8.49, 4.35, 3.14], [3.34, 9.44, 2.53], [6.27, 5.77, 1.03], [0.94, 2.21, 4.77], [3.01, 2.03, 9.32], [3.62, 10.29, 8.05], [9.21, 6.37, 9.87], [2.63, 9.07, 10.1], [6.73, 3.59, 7.0], [2.68, 3.75, 3.26], [5.27, 7.65, 7.07], [2.19, 6.76, 0.89], [3.71, 6.43, 9.42], [2.48, 8.0, 7.2], [5.09, 1.94, 7.92], [8.86, 4.39, 5.99], [0.27, 5.0, 4.27], [10.35, 2.68, 2.65], [1.38, 0.33, 3.43], [4.92, 10.33, 5.25], [2.01, 2.6, 1.03], [5.84, 5.63, 5.54]], "Si": [[9.38, 0.37, 6.05], [6.49, 6.75, 6.53], [5.89, 6.1, 2.61], [8.03, 4.47, 7.44], [9.61, 2.04, 8.59], [2.96, 5.52, 10.51], [4.49, 8.41, 2.07], [7.8, 0.34, 2.86], [6.51, 0.06, 5.04], [1.77, 9.34, 3.01], [1.0, 2.46, 6.4], [4.39, 4.76, 5.72], [1.54, 8.22, 0.32], [3.54, 1.36, 7.93], [10.5, 1.31, 3.54], [9.66, 9.11, 2.06], [7.88, 8.04, 4.08], [8.8, 7.39, 7.01], [10.05, 4.24, 2.98], [9.23, 7.96, 9.82], [1.78, 2.85, 9.99], [7.77, 10.11, 8.18], [5.36, 3.61, 8.0], [6.86, 9.47, 0.43], [5.64, 4.35, 0.53], [5.83, 1.7, 2.25], [10.38, 5.07, 5.85], [3.27, 3.14, 1.88], [0.1, 8.2, 5.0]], "Y": [[2.33, 5.75, 7.65], [2.21, 5.87, 3.18], [7.01, 3.7, 4.53], [10.09, 4.55, 10.41], [1.41, 9.68, 7.93], [3.77, 8.21, 5.46], [4.52, 8.51, 9.08], [6.53, 1.64, 9.86], [3.22, 1.8, 4.49]]}}, "density": {"method": "The volume that VASP's r²SCAN+rVV10 gave after the learned potential's quench.", "known_error": "It was 4% from the measured density (root mean square) in 45 oxide glasses and dense films.", "g_per_cm3": 3.53}, "thermal_conductivity": {"method": "Calculated by the harmonic theory of Allen and Feldman, in r²SCAN+rVV10 without spin, by our plane-wave PAW DFT code. That relaxed the cell's atoms again at its volume, to 0.003 eV/Å, and found its force constants by perturbation theory, at 500 eV and Γ. They were interpolated to 4×4×4 wavevectors, with the long-ranged forces of the Born charges. A mode's diffusivity sums its couplings to the others by the heat flux, and we gave that sum's delta function a Gaussian's standard deviation of 1.6 meV, which is four spacings of the lower half of the modes. The modes have Bose–Einstein statistics, and the structure is frozen at every temperature. Anharmonicity, the long free paths of sound waves, any electrons' heat and a film's interfaces are left out.", "known_error": "It usually reads low, and it failed its check on films. For about 55 bulk oxide glasses at room temperature, it gave a median 0.8 of the measured value, and 0.65 to 1.1 for eight in ten. About a quarter of those were measured as diffusivities, which we multiplied by our own heat capacities. For 19 oxide and nitride films the median was 0.8 too, but that range was 0.5 to 1.6, and it predicted the changes between one laboratory's films no better than assuming none. In–Zn and In–Ga–Zn oxides read 0.45 to 0.75, and no oxide of Hf or Zr could be checked. Other temperatures are nearly unchecked, and the cold values can be much lower still, as Si₃N₄'s was at 100 K.", "at_300_k_w_per_m_k": 0.902, "along_x_y_and_z_at_300_k_w_per_m_k": [0.884, 0.908, 0.913], "by_temperature_w_per_m_k": {"100 K": 0.382, "150 K": 0.57, "200 K": 0.714, "250 K": 0.821, "300 K": 0.902, "400 K": 1.01, "500 K": 1.08, "600 K": 1.12}}, "dielectric_response": {"method": "Perturbation theory in r²SCAN+rVV10 by our DFT code, on a shifted 2×2×2 mesh, with the ions' part from the harmonic modes at Γ. One soft mode can dominate that part in a cell.", "known_error": "These weren't themselves checked against measurements. In 356 oxide cells both constants were a median 2% above those of a method in VASP, whose static constant erred by about 25% against measured oxides. That one was 1.6 to 1.8 times too high for five of nine films with much La or Zr, and only 0.4 to 0.6 of the four highest measured constants, those of Nb₂O₅, SrTa₂O₆, LaLuO₃ and a bismuth borate.", "electronic_dielectric_constant": 3.58, "static_dielectric_constant": 9.81, "mean_born_charges_e": {"N": -2.38, "O": -2.03, "Si": 3.23, "Y": 3.73}}, "run_times": ["r²SCAN+rVV10 relaxation, perturbation theory with a field and Allen–Feldman sums in our DFT code (96 atoms): 338 s on 16 vCPUs (AMD EPYC)."]}